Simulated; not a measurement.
{"formula": "Li2VF5", "space_group": "C2/c", "property": "band gap", "method": {"name": "HSE06, without phonons or spin–orbit coupling", "program": "dft", "known_error": "In our tests on 44 magnetic insulators of 3d metals, HSE06 missed the measured gap, mostly an edge of absorption, by 0.7 eV on average, and was usually too wide."}, "notes": ["Excitations within a partly filled d shell can absorb light far below this gap.", "Coordinates of k are in the reciprocal axes of the conventional cell.", "The remaining notes are on the crystal's structure and ground state.", "r²SCAN+U can choose the wrong magnetic order, or give one to a crystal that really has none."], "caution": "The crystal's structure or ground state is in some doubt; see the notes after the results.", "structure": {"cell": {"a": 9.97, "b": 5.023, "c": 7.136, "beta": 111.03}, "sites": [["Li", "8f", 0.1367, 0.4895, 0.2325], ["V", "4a", 0, 0, 0], ["F", "4e", 0, 0.8113, 0.25], ["F", "8f", 0.0842, 0.3233, 0.4521], ["F", "8f", 0.1834, 0.1498, 0.1473]], "relaxed_in": "r²SCAN+U (U = 1 eV on V)", "starting_structure": "a calculated one from the Materials Project"}, "values": {"band_gap_eV": 3.74, "gap_type": "direct", "valence_top_at": "zone-boundary point k = (0.5, 0.5, −0.5)", "conduction_bottom_at": "zone-boundary point k = (0.5, 0.5, −0.5)", "least_direct_gap_eV": 3.74, "sizes_of_the_largest_moments_within_atomic_spheres_μB": {"V": 1.52}}, "ground_state": {"method": "r²SCAN+U", "program": "dft", "energy_above_hull_meV_per_atom": 2, "band_gap_eV": 1.96, "magnetic_order": "antiferromagnetic"}, "notes_on_the_results": {"notes": ["The conduction bands are as low at the zone-boundary point k = (0.5, 0.5, 0), to within 0.01 eV.", "The remaining notes are on the crystal's structure and ground state.", "Learned potentials relaxed some other structures of this formula and put them higher, and DFT didn't calculate them, so one may still be lower."]}, "run_times": {"this_property": ["HSE06 single point with band energies (16 atoms, 48 k-points, bands at 4 k-points, spin-polarised): 43 s on 16 vCPUs (AMD EPYC)."]}}